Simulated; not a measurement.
{"formula": "SrLaCuGaO5", "space_group": "Cc", "property": "magnetic ordering temperature, exchange couplings and magnons", "method": {"name": "r²SCAN linear response, with a classical Monte Carlo", "program": "The DFT code and UppASD 6.0.2", "known_error": "On insulators it came within a fifth of the measured ordering temperature for 10 of 16 in our first test, but within a quarter for only 3 of 11 in a second, where it gave 0.5 to 5 times the measured one."}, "notes": ["These values belong to the calculated collinear order, which may well not be the real one, and another order would have others.", "The spins are turned slightly, with all the electrons free to relax, and the energy is mapped on E = −Σ J e·e over pairs of unit vectors, so a positive J favours parallel spins.", "The magnons are from linear spin-wave theory without anisotropy.", "The response is on a k-mesh of 120 points, with 192 empty bands and a smearing of 0.05 eV.", "The response leaves out the U with which the crystal was relaxed.", "The Curie–Weiss temperature is much rougher than an ordering temperature, and can have the wrong sign where couplings compete.", "A coupling's neighbours are the number of such pairs that an atom of its first site has, on average.", "With the same couplings, quantum spins S would have mean-field and Curie–Weiss temperatures (S + 1)/S times as large as these classical ones.", "On Cu, r²SCAN's magnons are probably too high, as Sr₂CuO₂Cl₂'s are by over half.", "The remaining notes are on the crystal's structure and ground state.", "In our tests on ten oxides and oxychlorides of divalent Cu, the gap in r²SCAN with a U missed measured ones by 0.4 eV on average, and was from 1.0 too narrow to 0.4 too wide.", "r²SCAN+U can choose the wrong magnetic order, or give one to a crystal that really has none."], "caution": "Some of these results are doubtful; see the notes after them.", "values": {"neel_temperature_K": 213, "mean_field_temperature_K": 410, "curie_weiss_temperature_K": -262, "model_keeps_the_order": true, "magnon_bandwidth_meV": 437, "fastest_magnon_speed_km_per_s": 150, "slowest_magnon_speed_km_per_s": 14, "mean_spins_with_what_they_induce_μB": {"Cu": 0.65}, "chief_couplings": [{"pair": "Cu–Cu", "distance_Å": 3.84, "neighbours": 2, "spins": "opposed", "J_meV": -17.0}, {"pair": "Cu–Cu", "distance_Å": 3.87, "neighbours": 2, "spins": "opposed", "J_meV": -22.3}, {"pair": "Cu–Cu", "distance_Å": 5.35, "neighbours": 2, "spins": "parallel", "J_meV": 6.2}, {"pair": "Cu–Cu", "distance_Å": 5.56, "neighbours": 2, "spins": "parallel", "J_meV": 7.7}, {"pair": "Cu–Cu", "distance_Å": 7.72, "neighbours": 4, "spins": "parallel", "J_meV": -2.7}, {"pair": "Cu–Cu", "distance_Å": 8.49, "neighbours": 4, "spins": "opposed", "J_meV": -1.2}, {"pair": "Cu–Cu", "distance_Å": 8.77, "neighbours": 2, "spins": "opposed", "J_meV": -1.4}, {"pair": "Cu–Cu", "distance_Å": 9.1, "neighbours": 4, "spins": "parallel", "J_meV": 0.01}]}, "structure": {"cell": {"a": 17.327, "b": 5.557, "c": 5.352, "beta": 107.68}, "sites": [["Sr", "4a", 0, 0.2343, 0], ["La", "4a", 0.2144, 0.267, 0.2107], ["Cu", "4a", 0.1062, 0.2482, 0.6058], ["Ga", "4a", 0.3614, 0.1829, 0.822], ["O", "4a", 0.1111, 0.4947, 0.3562], ["O", "4a", 0.1222, 0.001, 0.8731], ["O", "4a", 0.2633, 0.318, 0.7993], ["O", "4a", 0.3544, 0.1266, 0.4642], ["O", "4a", 0.4621, 0.2948, 0.9829]], "relaxed_in": "r²SCAN+U (U = 3 eV on Cu)", "starting_structure": "a calculated one from the Materials Project"}, "ground_state": {"method": "r²SCAN+U", "program": "dft", "energy_above_hull_meV_per_atom": 3, "magnetic_order": "antiferromagnetic"}, "notes_on_the_results": {"notes": ["In this calculation it is an insulator.", "All of one atom's couplings add up to: Cu +106 meV. In such a sum each counts as positive where it favours this order. The model fades them out between 7 and 14 Å, and each sum is of the faded ones, though the chief couplings are given whole. In the model, parallel spins lie 87 meV per spin above this order, with the structure held.", "In the model this order is stable against every small turn, so no spiral, canting or other order lies lower.", "In one direction its order has next to no stiffness, since its layers or chains are hardly coupled or since couplings cancel, and a lone layer or chain of such spins never quite orders. So the Monte Carlo's figure is only an estimate: the temperature at which the order spreads across the finite sample that was simulated, or across one of its layers. Whether and where the real crystal orders would depend on its anisotropy and on quantum fluctuations, which are left out."]}, "run_times": {"this_property": ["r²SCAN single point (18 atoms, 64 k-points, spin-polarised, light settings): 28 s on 16 vCPUs (AMD EPYC).", "r²SCAN single point with exchange couplings (18 atoms, 120 k-points, spin-polarised): 12 min on 16 vCPUs (Intel Xeon).", "UppASD, classical Heisenberg Monte Carlo temperature scan with the model's ground state and spin waves (2 spins and 90 couplings per cell, supercells of some thousands of spins): 56 s on 16 vCPUs (Intel Xeon).", "Together these used 3.5 vCPU-hours."]}}